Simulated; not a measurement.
{"formula": "AlN", "space_group": "P6_3mc", "property": "relaxed structure and ground state", "method": {"name": "r²SCANh", "program": "dft", "in_general": "The crystal is relaxed with density functional theory in a plane-wave PAW code, using r²SCANh, a hybrid of r²SCAN with a tenth of exact exchange, with spin. DFT starts from a learned potential's guess (PET-MAD or PET-OMat) where that lies near the starting structure, and from the starting structure too where the guess goes far. A few collinear magnetic orders are tried wherever a moment survives, and the relaxation keeps the starting symmetry unless such an order lowers it. All this is at 0 K, for perfectly ordered crystals, without zero-point energy, spin–orbit coupling, a Hubbard U or long-range dispersion forces. Here r²SCAN relaxes each crystal first and searches its magnetic orders. r²SCANh then relaxes it again on a coarser k-mesh, and its energy is corrected to the usual mesh by the change that r²SCAN shows between the two. That leaves an error of about 2 meV per atom in an insulator, and up to 20 in a metal. Where both functionals give a crystal no moments and a gap of over 0.15 eV, and r²SCAN shows that the coarser mesh displaces its structure, that is corrected in the same way."}, "structure": {"cell": {"a": 3.101, "c": 4.965}, "sites": [["Al", "2b", "1/3", "2/3", 0], ["N", "2b", "1/3", "2/3", 0.3819]], "relaxed_in": "r²SCANh", "starting_structure": "a measured one from the Crystallography Open Database", "before_relaxation": {"space_group": "P6_3mc", "cell": {"a": 3.111, "c": 4.978}, "sites": [["Al", "2b", "1/3", "2/3", 0], ["N", "2b", "1/3", "2/3", 0.385]]}}, "values": {"volume_Å3_per_atom": 10.34, "density_g_per_cm3": 3.29, "formation_energy_eV_per_atom": -1.657, "band_gap_eV": 5.67, "least_direct_gap_eV": 5.67, "magnetic_order": "none"}, "measured": ["Measured at an unlisted temperature: a = 3.111 Å and c = 4.978 Å (Wyckoff, Crystal Structures, volume 1, 1963; COD 9008860). The relaxed volume is 0.9% smaller. In the measured cell, the relaxed fractional coordinates put every atom within 0.01 Å of its measured place."], "notes_on_the_results": {"notes": ["Relaxed AlN: space group P6_3mc, 4 atoms in the primitive cell, 10.34 Å³ per atom, 3.29 g/cm³", "Neighbours: Al has 4 N (3 at 1.88 and 1 at 1.90 Å) [AlN₄ tetrahedron]. N has 4 Al (3 at 1.88 and 1 at 1.90 Å). The shortest Al–Al distance is 3.06 Å.", "Formation energy: −1.657 eV per atom, from fcc Al (space group Fm-3m) and N₂ molecules.", "Magnetism: no moments.", "r²SCAN had relaxed the crystal to 10.40 Å³ per atom.", "Band gap (r²SCANh): 5.67 eV, direct, at Γ. On this structure r²SCAN's gap is 4.93 eV, and direct."]}, "run_times": {"this_calculation": ["r²SCAN single point, 4 runs (4 atoms): from 2 s (1,152 k-points) to 11 s (320 k-points, spin-polarised) on 4 vCPUs (Intel Xeon), summing to 23 s.", "r²SCAN relaxation (4 atoms, 320 k-points, 4 steps): 13 s on 4 vCPUs (Intel Xeon).", "r²SCANh relaxation (4 atoms, 100 k-points, 4 steps): 8 s on 16 vCPUs (Intel Xeon).", "r²SCAN single point with band energies, 2 runs (4 atoms, 320 k-points): 2 s (bands at 3 k-points) and 7 s (bands at 129 k-points) on 4 vCPUs (Intel Xeon).", "r²SCANh single point (4 atoms, 144 k-points): 2 s on 16 vCPUs (Intel Xeon).", "Together these used 5.7 vCPU-minutes."]}}